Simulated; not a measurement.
{"formula": "VMo4Rh5", "space_group": "Pmmm", "property": "plasma frequency and Fermi velocity", "method": {"name": "r²SCAN", "program": "The DFT code and BoltzTraP2 26.3.1", "known_error": "In our tests on 28 metals, its plasma frequencies missed the measured ones by 13% in the median and were mostly too high, most of all in the magnets Fe and FeSn, at 1.7 and 2.6 times the measured."}, "notes": ["BoltzTraP2 interpolated the bands from 4496 irreducible k-points. The sums over the Fermi surface are at 300 K, without spin–orbit coupling. The plasma frequency is Drude's, unscreened. All electrons are taken to have one mean free path λ, which isn't calculated. Correlations that make electrons heavier are left out."], "structure": {"cell": {"a": 2.724, "b": 3.858, "c": 13.591}, "sites": [["V", "1a", 0, 0, 0], ["Mo", "2q", 0, 0, 0.1972], ["Mo", "2q", 0, 0, 0.3982], ["Rh", "1h", 0.5, 0.5, 0.5], ["Rh", "2t", 0.5, 0.5, 0.0977], ["Rh", "2t", 0.5, 0.5, 0.2992]], "relaxed_in": "r²SCAN", "starting_structure": "a calculated one from the Alexandria database"}, "values": {"plasma_frequency_eV": 6.55, "rms_fermi_velocity_1e5_m_per_s": 6.13, "resistivity_times_mean_free_path_1e-16_ohm_m2": 7.48, "lowest_plasma_frequency_eV": 5.89, "highest_plasma_frequency_eV": 6.89, "resistivity_times_mean_free_path_along_best_axis_1e-16_ohm_m2": 6.62, "resistivity_times_mean_free_path_along_worst_axis_1e-16_ohm_m2": 9.39}, "ground_state": {"method": "r²SCAN", "program": "dft", "energy_above_hull_meV_per_atom": 24, "magnetic_order": "none"}, "notes_on_the_results": {"notes": ["The plasma frequency is 6.89 eV along a, 6.84 along b and 5.89 along c, with a root mean square of 6.55. On their own k-mesh, these sums have 0.63 states per eV and atom at the Fermi level.", "The resistivity times λ is 6.62 × 10⁻¹⁶ Ω m² along a, 6.96 along b and 9.39 along c, with a harmonic mean of 7.48."]}, "run_times": {"this_property": ["r²SCAN single point with band energies, 14 runs (10 atoms, 280 k-points): from 10 s (bands at 110 k-points) to 30 s (bands at 899 k-points) on 16 vCPUs (AMD EPYC), summing to 4.6 min.", "BoltzTraP2, band interpolation and Boltzmann transport, 4 runs (10 atoms): from 9 s (13 bands, 110 irreducible k-points) to 31 s (14 bands, 1,680 irreducible k-points) on 4 vCPUs (AMD EPYC), summing to 62 s.", "BoltzTraP2, band interpolation and Boltzmann transport (10 atoms, 14 bands, 4,496 irreducible k-points): 82 s on 32 vCPUs (AMD EPYC).", "Together these used 2.0 vCPU-hours."]}}